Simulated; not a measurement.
{"title": "On NiCl₂(10-14), one Ni atom takes 1 PMe₃", "sort": "ligand addition", "process": "A model of a step in thermal atomic layer etching. Materials and reagents are varied systematically, so this pair needn't be a known or workable etch.", "surface": "NiCl₂(10-14). The reacting atom is one of the top Ni atoms, chosen for its low coordination. It starts with 5 Cl as neighbours, of which no Cl is terminal.", "notation": "Each energy is that of its equation's right side less the left, so it's negative where energy is released. What isn't in square brackets is a gas. PMe₃ is trimethylphosphine.", "series": [{"series": "On chlorides, heavier halides and chlorinated surfaces, a metal atom takes 1 PMe₃", "what_changes": "the surface", "here": "NiCl₂(10-14)"}, {"series": "On the (10-14) face of a dichloride of the CdCl₂ type, a metal atom takes 1 PMe₃", "what_changes": "the compound", "here": "NiCl₂"}, {"series": "On NiCl₂(10-14), one Ni atom takes 1 of a neutral base", "what_changes": "the ligand", "here": "PMe₃"}, {"series": "On NiCl₂(10-14), one Ni atom takes one PMe₃ after another", "what_changes": "their number", "here": 1}], "method": {"slab": "The slab was cut from the crystal, at r²SCAN+rVV10's lattice, as a stoichiometric and nonpolar one whose ending the learned potential PET-MAD chose. Both its sides were relaxed in r²SCAN+rVV10 before its lowest atoms were held. Its ions start in high spin, all parallel. The searches for lower electronic states keep that order, and no Hubbard U is used. For this record DFT relaxed all but the 18 held atoms of the slab's 72 (Ni₂₄Cl₄₈), in a periodic cell of 12.48 by 12.48 Å at 112° (1.44 nm²) that is 27.5 Å high.", "dft": "Plane-wave PAW DFT in our DFT code, with a cutoff of 570 eV (around which the plane waves fade out), the Γ point alone, Gaussian smearing of 0.02 eV and a dipole correction. Each gas is one molecule in a box, at the same cutoff. Structures were converged on r²SCAN+rVV10's own forces, to 0.03 eV/Å unless a doubt says otherwise, by our optimiser, in which a learned potential only chooses the next point. Each energy is then a single point with a search for lower electronic states, magnetic ones included. The values in HSE06-D3(BJ), rev-vdW-DF2, RPBE and ωB97M-V are such single points on r²SCAN+rVV10's structures, and not those methods' own minima or saddles. RPBE has no dispersion term, so can put a state that dispersion binds, as it does a large adsorbed molecule, far too high.", "search": "Each changed surface was searched with the potential PET-MAD-S 1.6, learned from r²SCAN without spin, with D3(BJ) added, in 288 to 480 relaxations from random starts, short hot dynamics, ligands placed anew and hops of anions. That potential was shown Mg in place of Ni, and Zn for the reacting atom, and in a second search Ni itself there, for low spin. The lowest forms were then annealed and ranked again by a second learned potential, for further starts. Only forms in which every ligand is whole and bonded to the reacting atom, and no other metal atom has moved by over 1.6 Å, were counted. Those counts include a deeper search, from new starts and with more moves of anions, for the surface without its Ni atom and 2 Cl. The vacancy was also searched without the limit on moves, which gained 0.1 eV at most. Molecules' shapes and spins were searched with the learned potential OrbMol-v2. DFT relaxed the lowest one or few of each, and its own lowest is given. A lower form may exist.", "crystal": "The bulk crystal is NiCl₂ in the space group R-3m, relaxed in r²SCAN+rVV10, with a 7×7×7 mesh of k-points. It starts as a ferromagnet, and its largest moment in μB ends at 1.7 in HSE06-D3(BJ), 1.5 in RPBE, 1.4 in rev-vdW-DF2, 1.6 in r²SCAN+rVV10 and 1.7 in ωB97M-V."}, "known_errors": ["This sort of step hasn't been checked against measurements on surfaces.", "A search with twice the effort and another seed led DFT to a form of one of the changed surfaces over 0.1 eV lower in 11 of 46 repeated cases (by up to 1.33 eV). Those repeats were made without any deeper search. On halides, slabs with 1.5 to 2.1 times the atoms changed 12 cases' energies by 0.076 eV on average (2.1% of their mean size), and by at most 0.22. VASP, on the same structures and where it found the same total moments, changed 26 cases' energies by 0.035 eV on average (1.3% of their mean size), and by at most 0.18. A finer k-mesh changed 24 cases' energies by 0.007 eV on average (0.2% of their mean size), and by at most 0.08.", "With two or more ligands on the atom, one search alone can miss a far lower form. ", "Molecules and crystals passed our check of the changes between like cases, against measured or tabulated enthalpies, which include the vibrations that these energies lack. r²SCAN+rVV10's mean errors, with their shares of the enthalpies' mean size, were 0.17 eV (5%) for 19 sublimations of halides, 0.10 eV (9%) for 13 gaseous dimers and adducts, 0.31 eV (33%) for 9 gas reactions that each exchange two to four F for Cl (half of it from InF₃ alone) and 0.33 eV (35%) for 4 reactions that form gaseous acetylacetonates. In the first two groups its values mostly lie above the enthalpies. On r²SCAN+rVV10's structures the four shares were 4, 8, 50 and 52% in HSE06-D3(BJ); 11, 10, 39 and 46% in rev-vdW-DF2; 43, 42, 41 and 53% in RPBE; 4, 5, 35 and 24% in ωB97M-V.", "Energies are electronic ones, extrapolated to no smearing, with no zero-point, thermal or entropy terms and no spin–orbit coupling. They hold for this slab and coverage, and the slab's size wasn't varied for this case.", "These are differences between minima. No barrier was calculated, nor any decomposition of the ligands, and each gas is the one written molecule, though some would condense or form larger ones."], "doubts": ["Some of these results are doubtful; see the notes after them."], "values": [{"quantity": "energy to take up the last ligand", "definition": "[the starting surface] + PMe₃ → [the surface with 1 PMe₃ on its Ni atom]", "eV": {"r²SCAN+rVV10": -1.64, "HSE06-D3(BJ)": -1.58, "rev-vdW-DF2": -1.59, "RPBE": -0.79, "ωB97M-V": -1.53}, "agreement": "The 4 methods with dispersion agree on the sign, and span 0.11 eV, or 7% of r²SCAN+rVV10's value. RPBE, without dispersion, has the same sign as r²SCAN+rVV10."}, {"quantity": "energy for the atom to leave with its ligands", "definition": "[the surface with 1 PMe₃ on its Ni atom] → [the surface without its Ni atom and 2 Cl] + NiCl₂(PMe₃)", "eV": {"r²SCAN+rVV10": 3.34, "HSE06-D3(BJ)": 3.48, "rev-vdW-DF2": 2.4, "RPBE": 0.8, "ωB97M-V": 3.67}, "agreement": "The 4 methods with dispersion agree on the sign, and span 1.27 eV, or 38% of r²SCAN+rVV10's value. RPBE, without dispersion, has the same sign as r²SCAN+rVV10."}, {"quantity": "energy for the atom to leave as its plain halide", "definition": "[the starting surface] → [the surface without its Ni atom and 2 Cl] + NiCl₂", "eV": {"r²SCAN+rVV10": 3.42, "HSE06-D3(BJ)": 3.31, "rev-vdW-DF2": 2.75, "RPBE": 1.39, "ωB97M-V": 3.47}, "agreement": "The 4 methods with dispersion agree on the sign, and span 0.72 eV, or 21% of r²SCAN+rVV10's value. RPBE, without dispersion, has the same sign as r²SCAN+rVV10."}, {"quantity": "energy of the whole removal from this site", "definition": "[the starting surface] + PMe₃ → [the surface without its Ni atom and 2 Cl] + NiCl₂(PMe₃)", "eV": {"r²SCAN+rVV10": 1.7, "HSE06-D3(BJ)": 1.89, "rev-vdW-DF2": 0.81, "RPBE": 0.01, "ωB97M-V": 2.14}, "agreement": "The 4 methods with dispersion agree on the sign, and span 1.33 eV, or 78% of r²SCAN+rVV10's value."}, {"quantity": "energy of the whole removal from the bulk crystal", "definition": "[one Ni atom's share of the bulk crystal] + PMe₃ → NiCl₂(PMe₃)", "eV": {"r²SCAN+rVV10": 0.89, "HSE06-D3(BJ)": 1.15, "rev-vdW-DF2": 0.09, "RPBE": -0.49, "ωB97M-V": 1.3}, "agreement": "The 4 methods with dispersion agree on the sign, and span 1.21 eV, or 136% of r²SCAN+rVV10's value. RPBE, without dispersion, has the opposite sign to r²SCAN+rVV10."}], "notes": ["For NiCl₂(PMe₃), a form whose total moment is 2 μB larger lies only 0.02 eV higher in r²SCAN+rVV10. The other methods didn't calculate it.", "In rev-vdW-DF2 a slab has next to no gap where r²SCAN+rVV10 gives it one, so those values are less sure."], "states": {"about": "All of these are r²SCAN+rVV10's, unless a key names another method. An atom's number is its place in the cell, and a bonded neighbour is any atom within about 1.3 times the sum of the covalent radii. Atoms' moments are Hirshfeld's. A slab's gap and edges are those of the whole thin slab at its k-points, surface states and underside included, so they aren't the material's own. Where a molecule has no bound empty level, its LUMO is a state of its box. The dipole is the whole cell's, and is positive where its positive end is on top. Numbers differ from state to state. Positions are those of the reacting atom, its ligands and their bonded neighbours, or of the atoms around a vacancy, with the vacuum along +z.", "each": [{"state": "the starting surface", "formula": "Ni₂₄Cl₄₈", "bonded_neighbours_Å": {"Ni23": "Cl61 2.30, Cl66 2.30, Cl48 2.32, Cl58 2.41, Cl57 2.41"}, "bonds_that_tie_it_to_the_surface_Å": {"Ni23": [2.3, 2.3, 2.32, 2.41, 2.41]}, "bader_charges_e": {"Ni23": 1.11}, "moments_muB": {"cell": 48.0, "Ni23": 1.62, "sizes on the other Ni": "1.59 to 1.62"}, "gap_eV": {"r²SCAN+rVV10": 1.77, "HSE06-D3(BJ)": 3.66}, "band_edges_from_the_vacuum_eV": {"r²SCAN+rVV10": {"highest_filled": -6.74, "lowest_empty": -4.97}, "HSE06-D3(BJ)": {"highest_filled": -7.54, "lowest_empty": -3.88}}, "dipole_e_Å": 0.0, "positions_Å": "Ni23 9.66 1.98 13.49; Cl48 9.74 2.10 11.17; Cl57 9.17 4.34 13.56; Cl58 12.03 2.41 13.56; Cl61 10.26 -0.20 13.86; Cl66 7.41 1.73 13.87"}, {"state": "the surface with 1 PMe₃ on its Ni atom", "formula": "Ni₂₄PC₃H₉Cl₄₈", "other_starts_relaxed_by_dft_lie_higher_by_eV": [0.0, 0.0, 0.0, 0.02, 0.02], "bonded_neighbours_Å": {"Ni23": "P73 2.30, Cl66 2.38, Cl61 2.38, Cl58 2.47, Cl57 2.47, Cl48 2.51"}, "bonds_that_tie_it_to_the_surface_Å": {"Ni23": [2.38, 2.38, 2.47, 2.47, 2.51]}, "ligands'_bonds_to_metal_atoms_Å": ["PMe₃: P73–Ni23 2.30"], "rise_from_its_starting_place_Å": 0.31, "bader_charges_e": {"Ni23": 0.99, "P73": 1.81, "sum over the ligands": 0.29}, "moments_muB": {"cell": 48.0, "Ni23": 1.54, "sizes on the other Ni": "1.59 to 1.62"}, "gap_eV": {"r²SCAN+rVV10": 1.22, "HSE06-D3(BJ)": 3.04}, "band_edges_from_the_vacuum_eV": {"r²SCAN+rVV10": {"highest_filled": -5.27, "lowest_empty": -4.05}, "HSE06-D3(BJ)": {"highest_filled": -6.03, "lowest_empty": -2.98}}, "dipole_e_Å": 0.83, "positions_Å": "Ni23 9.69 2.03 13.79; Cl48 9.74 2.11 11.28; Cl57 9.13 4.42 13.55; Cl58 12.11 2.41 13.55; Cl61 10.31 -0.27 13.81; Cl66 7.33 1.74 13.81; P73 9.73 2.09 16.09; C74 11.38 1.98 16.85; C75 8.81 0.72 16.86; C76 9.00 3.57 16.85; H77 11.86 1.05 16.54; H78 11.31 1.98 17.94; H79 12.00 2.81 16.53; H80 8.86 0.79 17.95; H81 7.77 0.76 16.52; H82 9.24 -0.22 16.53; H83 9.54 4.46 16.53; H84 7.97 3.67 16.54; H85 9.04 3.51 17.94"}, {"state": "PMe₃", "formula": "PC₃H₉", "bader_charges_e": {"P1": 1.6}}, {"state": "the surface without its Ni atom and 2 Cl", "formula": "Ni₂₃Cl₄₆", "other_starts_relaxed_by_dft_lie_higher_by_eV": [0.0, 1.11], "bonded_neighbours_Å": {"Cl47": "Ni19 2.32, Ni16 2.32", "Cl57": "Ni23 2.20, Ni19 2.41", "Cl56": "Ni22 2.20, Ni16 2.41", "Ni23": "Cl57 2.20, Cl59 2.24, Cl60 2.29, Cl58 2.30", "Ni22": "Cl56 2.20, Cl63 2.24, Cl54 2.29, Cl45 2.29", "Cl59": "Ni23 2.24, Ni17 2.34", "Ni21": "Cl52 2.36, Cl53 2.37, Cl55 2.38, Cl58 2.40, Cl33 2.40, Cl60 2.44", "Ni17": "Cl61 2.29, Cl33 2.32, Cl59 2.34, Cl48 2.39, Cl60 2.41"}, "moments_muB": {"cell": 46.0, "sizes on the other Ni": "1.59 to 1.64"}, "gap_eV": {"r²SCAN+rVV10": 1.41, "HSE06-D3(BJ)": 3.27}, "dipole_e_Å": 0.2, "positions_Å": "Ni17 15.47 -1.84 13.50; Ni21 15.00 0.59 11.11; Ni22 6.77 4.25 13.47; Ni23 12.85 0.17 13.47; Cl47 9.73 2.09 11.12; Cl56 8.97 4.28 13.61; Cl57 12.05 2.21 13.61; Cl59 13.18 -2.00 13.97"}, {"state": "NiCl₂(PMe₃)", "formula": "NiPC₃H₉Cl₂", "other_starts_relaxed_by_dft_lie_higher_by_eV": [0.02], "bonded_neighbours_Å": {"Ni1": "P4 2.05, Cl3 2.07, Cl2 2.08"}, "bader_charges_e": {"Ni1": 0.57, "Cl2": -0.58, "Cl3": -0.57, "P4": 2.06}, "homo_lumo_gap_eV": {"r²SCAN+rVV10": 1.51, "HSE06-D3(BJ)": 3.56}, "positions_Å": "Ni1 7.95 7.84 8.22; Cl2 7.84 8.88 6.42; Cl3 7.93 6.36 9.67; P4 8.43 9.49 9.34; C5 8.67 9.21 11.11; C6 9.96 10.29 8.79; C7 7.16 10.78 9.25; H8 8.91 10.16 11.60; H9 9.47 8.49 11.26; H10 7.76 8.80 11.54; H11 10.17 11.16 9.41; H12 9.85 10.58 7.75; H13 10.78 9.58 8.86; H14 7.03 11.08 8.21; H15 6.21 10.38 9.61; H16 7.45 11.64 9.86"}, {"state": "NiCl₂", "formula": "NiCl₂", "bonded_neighbours_Å": {"Ni1": "Cl3 2.04, Cl2 2.04"}, "bader_charges_e": {"Ni1": 0.99, "Cl3": -0.49}, "moments_muB": {"molecule": 2.0, "Ni1": 1.55, "Cl2": 0.22, "Cl3": 0.22}}]}, "notes_on_the_results": {"doubts": ["The single point of NiCl₂(PMe₃) has a force of 0.18 eV/Å, where the run that made its structure had 0.01."]}, "run_times": ["r²SCAN+rVV10 relaxation in our DFT code, with the learned potential PET-MAD choosing the steps, 15 runs (69 to 85 atoms): 149 to 835 s each on 16 vCPUs (AMD EPYC).", "r²SCAN+rVV10 single point in our DFT code, with a search for lower electronic states, 15 runs (69 to 85 atoms): 85 to 208 s each on 16 vCPUs (AMD EPYC).", "search for low forms with the learned potential PET-MAD and D3(BJ), 4 runs (69 to 85 atoms): 686 to 786 s each on 16 vCPUs (AMD EPYC, Intel Xeon).", "search for low forms with the learned potential PET-MAD and D3(BJ), 3 runs (69 to 72 atoms): 618 to 865 s each on 32 vCPUs (AMD EPYC, Intel Xeon).", "rev-vdW-DF2 single point in our DFT code, with a search for lower electronic states, 4 runs (69 to 85 atoms): 80 to 119 s each on 16 vCPUs (AMD EPYC).", "RPBE single point in our DFT code, with a search for lower electronic states, 4 runs (69 to 85 atoms): 42 to 72 s each on 16 vCPUs (AMD EPYC).", "HSE06-D3(BJ) single point in our DFT code, with a search for lower electronic states, 4 runs (69 to 85 atoms): 21 to 26 s each on one H200.", "ωB97M-V single point in our DFT code, with a search for lower electronic states, 4 runs (69 to 85 atoms): 49 to 71 s each on one H200.", "anneals by molecular dynamics, and relaxations with a learned potential, and not DFT, 3 runs (69 to 85 atoms): 103 to 121 s each on one shared H100.", "search for a molecule's low forms with the learned potential OrbMol-v2, 3 runs (3 to 16 atoms): 17 to 85 s each on 8 vCPUs (AMD EPYC).", "r²SCAN+rVV10 relaxation of a molecule in our DFT code, with the learned potential OrbMol-v2 choosing the steps, 4 runs (3 to 16 atoms): 23 to 159 s each on 16 vCPUs (AMD EPYC).", "r²SCAN+rVV10 single point of a molecule in our DFT code, with a search for lower electronic states, 2 runs (3 to 13 atoms): 38 to 88 s each on 8 vCPUs (AMD EPYC).", "rev-vdW-DF2 single point of a molecule in our DFT code, with a search for lower electronic states, 3 runs (3 to 16 atoms): 22 to 60 s each on 8 vCPUs (AMD EPYC).", "RPBE single point of a molecule in our DFT code, with a search for lower electronic states, 3 runs (3 to 16 atoms): 13 to 50 s each on 8 vCPUs (AMD EPYC).", "HSE06-D3(BJ) single point of a molecule in our DFT code, with a search for lower electronic states (13 atoms): 32 s on 8 vCPUs (AMD EPYC).", "ωB97M-V single point of a molecule in our DFT code, with a search for lower electronic states (13 atoms): 83 s on 8 vCPUs (AMD EPYC).", "r²SCAN+rVV10 single point of a molecule in our DFT code, with a search for lower electronic states, 2 runs (16 atoms): 94 to 137 s each on 16 vCPUs (AMD EPYC).", "a run of our DFT code that needed more memory (16 atoms): 128 s on 8 vCPUs (AMD EPYC).", "HSE06-D3(BJ) single point of a molecule in our DFT code, with a search for lower electronic states (16 atoms): 22 s on one H100.", "ωB97M-V single point of a molecule in our DFT code, with a search for lower electronic states (16 atoms): 74 s on one H100.", "HSE06-D3(BJ) single point of a molecule in our DFT code, with a search for lower electronic states (3 atoms): 13 s on one H200.", "ωB97M-V single point of a molecule in our DFT code, with a search for lower electronic states (3 atoms): 22 s on one H200.", "r²SCAN+rVV10 single point of the bulk crystal in our DFT code, with a search for lower electronic states (3 atoms): 4 s on 16 vCPUs (AMD EPYC).", "rev-vdW-DF2 single point of the bulk crystal in our DFT code, with a search for lower electronic states (3 atoms): 5 s on 16 vCPUs (AMD EPYC).", "RPBE single point of the bulk crystal in our DFT code, with a search for lower electronic states (3 atoms): 4 s on 16 vCPUs (AMD EPYC).", "HSE06-D3(BJ) single point of the bulk crystal in our DFT code, with a search for lower electronic states (3 atoms): 46 s on 16 vCPUs (AMD EPYC).", "ωB97M-V single point of the bulk crystal in our DFT code, with a search for lower electronic states (3 atoms): 14 s on one H200."]}